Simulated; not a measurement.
{"formula": "Co2SiO4", "space_group": "Pnma", "property": "orbital make-up of the electronic states", "method": {"name": "r²SCAN+U (U = 2.3 eV on Co), with Löwdin's projections of the states", "program": "our DFT code", "known_error": "In our tests on eleven compounds of Cr to Ni, VASP's U, which acts on other orbitals than our DFT code's, gave the d states 1 to 9 points more of the valence edge, in one made the lowest empty state another band's, and moved the d states' centre up by up to 0.4 eV and the anion's p down by up to 0.6 in the five where those were compared, while another choice of orbitals often changes a share by 10 to 60% of itself."}, "notes": ["Our DFT code projects the states on free atoms' orbitals, made orthogonal by Löwdin's method, and our own script averages over energy, so counts and shares are approximate.", "A shell's centre is the mean energy of the middle 80% of its filled states, over all its element's atoms, and its marks are the means around their 10% and 90% points. Its count includes its share of the bonds, so a formally empty shell has one too.", "What a shell has below the lowest energy that is counted, as in the 2s bands of N, O and F, is left out, so its count can be short.", "Energies are from the valence-band top, and states are counted down to −12 eV. A shell may have gaps between its marks, so its centre is a mean and needn't be a level. Weight in a distant band can pull a mark far out, and the centre too.", "The U lowers the filled states of the shell that it acts on and raises the empty ones, so these figures depend on its size.", "The shares of the highest filled and the lowest empty state are means over any states that are degenerate with them. Those within 0.3 eV can differ, since a flatter band nearby can outweigh that state.", "The rest of the states lies in shells that aren't named, such as most elements' outer s, or in no orbital, as between the atoms. Most metals' empty p shells aren't projected on, so their neighbours' counts and shares take in part of that weight.", "The remaining notes are on the crystal's structure and ground state.", "In our tests on oxides, the gap in r²SCAN with a U missed measured ones by 0.5 eV on average, and was about as often too wide as too narrow.", "r²SCAN+U can choose the wrong magnetic order, or give one to a crystal that really has none."], "caution": "The crystal's structure or ground state is in some doubt; see the notes after the results.", "structure": {"cell": {"a": 10.265, "b": 6.027, "c": 4.799}, "sites": [["Co", "4a", 0, 0, 0], ["Co", "4c", 0.2207, 0.25, 0.4899], ["Si", "4c", 0.4039, 0.25, 0.9274], ["O", "4c", 0.0507, 0.25, 0.716], ["O", "4c", 0.408, 0.25, 0.2652], ["O", "8d", 0.165, 0.5343, 0.2806]], "relaxed_in": "r²SCAN+U (U = 2.3 eV on Co)", "starting_structure": "a measured one from the Crystallography Open Database"}, "values": {"filled_shells": {"Co 3d": {"electrons_per_atom": 7.2, "centre_eV": -2.76, "lower_mark_eV": -5.6, "upper_mark_eV": -0.6}, "Si 3p": {"electrons_per_atom": 0.9, "centre_eV": -5.5, "lower_mark_eV": -6.8, "upper_mark_eV": -2.7}, "O 2p": {"electrons_per_atom": 5.2, "centre_eV": -3.98, "lower_mark_eV": -6.7, "upper_mark_eV": -1.3}}, "shares_within_0.3_eV_of_the_valence_band_top_percent": {"Co 3d": 63, "O 2p": 36, "the rest": 1}, "shares_within_0.3_eV_of_the_conduction_band_bottom_percent": {"Co 3d": 95, "O 2p": 3, "the rest": 1}, "shares_of_the_highest_filled_state_percent": {"Co 3d": 61, "O 2p": 38, "the rest": 1}, "shares_of_the_lowest_empty_state_percent": {"Co 3d": 93, "O 2p": 3, "Si 3p": 1, "the rest": 3}}, "ground_state": {"method": "r²SCAN+U", "program": "our DFT code", "energy_above_hull_meV_per_atom": 0, "magnetic_order": "antiferromagnetic"}, "notes_on_the_results": {"notes": ["The remaining notes are on the crystal's structure and ground state.", "The electrons with a U may settle in several states, and this is the lowest that a search found in this cell."]}, "run_times": {"this_property": ["Our DFT code, r²SCAN+U single point with density of states (28 atoms, 72 k-points, 648-point k-mesh for the density of states, spin-polarised): 1.9 min on 16 vCPUs (AMD EPYC)."]}}